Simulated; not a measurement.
{"material": "amorphous SiO₂/largely crystalline HfO₂ with an oxide layer of La, at 3.6×10¹⁴ cations/cm²", "family": "thinner and thicker dipole layers between amorphous silica and largely crystalline hafnia", "design": {"dopant": "La", "codopant": null, "share": 50, "cations": 4}, "added_cations_1e14_per_cm2": {"La": 3.63}, "method": "Learned potentials made this structure. NEP89 quenched the two films, and PET-MAD relaxed them, and then, with every mass set to 25 u, melted the middle of the stack at 5000 K, held it at 3200 K for 4.5 ps, cooled it to 1400 K in 9 ps and then to 100 K, and relaxed it. r²SCAN at 500 eV (PAW, Γ point, dipole correction) then relaxed it for up to 12 steps, towards 0.12 eV/Å. Atoms tagged 0 stayed where the potentials put them, and those tagged 2 moved as one body. The undoped stacks' and crystalline oxides' values were calculated beforehand in the DFT code, with the same PAW files. A threshold shift is the vacuum step of a blank, which is the same stack with a layer of HfO₂, less this stack's. The blank's layer has as many cations as this one. What HSE06 adds to the blank is taken from a blank with eight. No cell was tested for whether bonds still join the silica to the hafnia.", "check_against_measurements": "At this dose the method failed its check. With La, Al and Y, mean shifts from the blank were 0.165 V off, where predicting no shift gives 0.166, though the three came out in the measured order. From the stack with no layer, which wasn't the check's zero, they were 0.05 V off. The measured values were interpolated or scaled from other doses, and the other elements and quantities are unchecked at this one. Measured with La alone, in other stacks: −55 mV for each 10¹⁴/cm² (Suarez-Segovia et al., IEEE Electron Device Letters), and −0.35 V from a cap of unknown dose (Sato et al., VLSI Symposium 2008).", "limits": "There is no silicon channel, gate metal or fixed charge, and the layer was put at the interface by hand. The potentials have no explicit long-range electrostatics. PET-MAD's energies favour large dipoles more than r²SCAN's do, so it probably exaggerates differences between layers. The slab's free faces can set its gap. The melt's height is fixed by an assumed volume for each oxide, which the added thickness mostly repeats.", "note": "This is one small glass. Its step scatters from glass to glass by 0.6 to 1.2 V, depending on the layer, so only the mean of many is a prediction. A state's shares are as the DFT code divides it among the atoms, and another division would give other shares.", "zero_of_the_shifts": "The blank only adds HfO₂ to HfO₂, which should shift nothing, yet its vacuum step lies 0.21 ± 0.05 V from that of the stack with no layer, for an unknown cause. So the zero of these shifts is unsure by about that much, and those from the blank were mostly more negative than the measured ones.", "threshold_shift_of_all_cells_V": {"mean": -0.358, "standard_error": 0.069, "cells": 128, "mean_from_the_stack_with_no_layer": -0.145}, "r2SCAN": {"vacuum_step_hafnia_less_silica_eV": -1.434, "slab_gap_eV": 3.869, "highest_filled_state_shares": {"Si": 0.01, "O": 0.93, "Hf": 0.01, "La": 0.05}, "lowest_empty_state_shares": {"Si": 0.0, "O": 0.04, "Hf": 0.02, "La": 0.94}, "threshold_shift_V": -0.505, "largest_force_left_eV_per_angstrom": 0.115, "dopants": {"La": {"effective_coordination_number": 4.32, "oxygen_bond_angstrom": 2.383, "share_of_its_oxygens_on_Si": 0.75, "share_of_its_oxygens_on_Hf": 0.5}}, "Si_O_Si_bridges": 42, "oxygens_on_one_Si": 12, "O_O_bonds": 0}, "structure_from_the_learned_potentials": {"cell_angstrom": [10.5, 10.5, 28.0], "elements": "Si O O Si O O O O O O O O O O Si O O O O Si O Si O Si O O O Si O O Si O Si Si O O O O O Si O O Si Si Si Si Si O O O O O O Si Si O O O Si Si Si Si O O O O O O Si Si O O O O O Hf O O Hf Hf O O O Hf Hf O Hf O Hf O O Hf O O O O O O O O O O Hf Hf O Hf O Hf Hf Hf O O Hf O O O O O O O O Hf O O O O O O Hf O O Hf O Hf Hf O Hf O Hf Hf Hf O O O O O La O O La O La La O", "tags": "0110000011001011011111110101001001100110111010111110011011000011000001101222211212122212221112222212212111211111211122111211212112221111222121221111111111", "positions_angstrom": [[5.218, 5.362, 8.008], [1.64, 6.464, 11.865], [8.817, 3.617, 9.42], [4.324, 3.213, 6.119], [1.137, 1.319, 5.935], [6.629, 0.207, 6.137], [0.399, 10.289, 8.089], [4.559, 6.758, 7.449], [3.06, 3.755, 10.101], [2.845, 8.938, 13.024], [2.836, 3.386, 5.477], [2.194, 7.564, 6.665], [0.837, 8.229, 9.991], [7.838, 1.337, 8.255], [2.223, 2.521, 9.334], [8.209, 6.22, 9.47], [4.456, 1.588, 6.248], [8.845, 8.853, 9.639], [6.758, 7.366, 11.058], [10.488, 2.279, 14.126], [5.52, 5.45, 9.556], [3.963, 10.246, 9.324], [3.022, 1.094, 9.321], [6.406, 3.144, 11.755], [0.028, 6.51, 5.517], [9.515, 1.016, 14.426], [10.154, 7.907, 7.67], [0.498, 6.855, 10.882], [5.563, 3.87, 5.243], [4.366, 4.037, 7.542], [10.483, 1.63, 11.372], [4.326, 9.26, 6.296], [7.028, 4.199, 5.945], [9.332, 5.116, 9.118], [9.472, 7.193, 11.553], [3.38, 8.829, 8.661], [7.637, 2.713, 6.153], [4.32, 9.909, 10.87], [4.294, 0.647, 13.231], [1.472, 2.885, 6.214], [4.42, 5.743, 11.706], [6.976, 8.923, 15.114], [5.875, 7.958, 14.346], [0.607, 7.782, 6.347], [3.613, 4.294, 11.53], [0.201, 0.11, 6.468], [8.306, 7.514, 10.438], [6.841, 4.764, 11.723], [10.239, 2.775, 12.581], [7.192, 2.607, 13.019], [5.495, 8.813, 12.983], [1.792, 2.91, 7.805], [9.182, 0.542, 6.156], [5.928, 5.955, 11.027], [8.127, 2.164, 9.609], [9.522, 5.233, 7.566], [6.694, 2.432, 10.346], [0.918, 2.345, 10.251], [10.381, 8.952, 8.902], [7.81, 1.194, 6.653], [5.103, 0.162, 6.689], [3.623, 8.076, 7.236], [0.177, 5.566, 9.894], [9.055, 1.335, 10.632], [5.194, 0.178, 8.297], [0.514, 9.245, 5.632], [6.644, 5.122, 7.24], [0.252, 3.848, 5.74], [9.777, 5.136, 5.979], [4.176, 9.665, 12.502], [0.597, 0.323, 12.015], [8.309, 4.967, 5.257], [0.602, 7.575, 14.368], [5.383, 8.559, 20.932], [5.384, 5.84, 20.748], [1.886, 7.094, 22.33], [1.885, 5.841, 20.748], [5.345, 4.843, 17.087], [9.154, 6.19, 18.679], [5.381, 1.839, 22.321], [7.089, 10.211, 19.011], [3.631, 0.546, 22.686], [3.618, 9.801, 19.067], [7.132, 9.677, 21.218], [0.133, 4.432, 21.235], [1.88, 3.314, 20.939], [7.062, 9.006, 17.164], [7.13, 2.986, 22.755], [8.88, 1.839, 22.324], [8.883, 3.317, 20.943], [5.745, 2.417, 17.916], [3.824, 3.409, 17.298], [3.304, 1.718, 18.24], [7.132, 8.241, 22.752], [1.876, 0.59, 20.735], [8.887, 5.845, 20.754], [8.88, 0.592, 20.735], [1.885, 8.561, 20.932], [0.371, 7.092, 18.557], [0.131, 2.986, 22.757], [5.381, 0.588, 20.734], [3.503, 7.176, 18.855], [3.633, 4.429, 21.228], [1.834, 0.25, 18.403], [0.145, 4.544, 19.033], [5.22, 6.048, 18.71], [3.634, 8.242, 22.75], [1.933, 5.94, 18.424], [7.147, 3.787, 17.408], [10.448, 3.493, 17.255], [8.909, 4.997, 17.001], [7.303, 3.292, 15.496], [5.384, 7.093, 22.331], [1.541, 1.764, 14.335], [3.677, 4.604, 19.063], [5.28, 10.136, 16.938], [7.13, 0.544, 22.691], [3.636, 5.798, 22.703], [5.618, 7.64, 17.611], [4.112, 2.84, 15.387], [8.349, 0.08, 16.775], [3.634, 9.677, 21.214], [7.125, 5.044, 19.082], [1.896, 4.149, 17.115], [7.134, 5.798, 22.708], [8.227, 7.749, 18.056], [8.884, 8.564, 20.94], [0.077, 9.952, 19.101], [9.044, 0.666, 18.536], [5.383, 3.313, 20.936], [0.141, 5.798, 22.711], [1.88, 1.839, 22.322], [0.402, 1.58, 17.703], [5.137, 0.648, 18.617], [3.675, 8.329, 17.062], [8.638, 2.6, 18.141], [0.135, 9.679, 21.216], [0.128, 0.544, 22.691], [8.886, 7.096, 22.336], [3.347, 2.316, 13.735], [7.133, 4.431, 21.233], [2.515, 6.745, 16.612], [3.631, 2.987, 22.752], [0.138, 8.242, 22.75], [4.461, 7.866, 15.176], [2.194, 9.716, 16.767], [0.811, 9.689, 14.064], [6.566, 6.504, 14.108], [4.773, 3.141, 11.986], [8.127, 4.838, 14.097], [2.683, 4.048, 12.832], [7.239, 1.004, 14.788], [2.474, 6.607, 14.008], [10.198, 3.511, 15.145]]}, "structure_after_r2SCAN": {"cell_angstrom": [10.5, 10.5, 28.0], "elements": "Si O O Si O O O O O O O O O O Si O O O O Si O Si O Si O O O Si O O Si O Si Si O O O O O Si O O Si Si Si Si Si O O O O O O Si Si O O O Si Si Si Si O O O O O O Si Si O O O O O Hf O O Hf Hf O O O Hf Hf O Hf O Hf O O Hf O O O O O O O O O O Hf Hf O Hf O Hf Hf Hf O O Hf O O O O O O O O Hf O O O O O O Hf O O Hf O Hf Hf O Hf O Hf Hf Hf O O O O O La O O La O La La O", "tags": "0110000011001011011111110101001001100110111010111110011011000011000001101222211212122212221112222212212111211111211122111211212112221111222121221111111111", "positions_angstrom": [[5.218, 5.362, 8.008], [1.651, 6.456, 11.823], [8.8, 3.637, 9.417], [4.324, 3.213, 6.119], [1.137, 1.319, 5.935], [6.629, 0.207, 6.137], [0.399, 10.289, 8.089], [4.559, 6.758, 7.449], [3.011, 3.794, 10.1], [2.916, 9.074, 13.048], [2.836, 3.386, 5.477], [2.194, 7.564, 6.665], [0.836, 8.228, 9.986], [7.838, 1.337, 8.255], [2.214, 2.533, 9.329], [8.201, 6.244, 9.449], [4.456, 1.588, 6.248], [8.85, 8.881, 9.624], [6.74, 7.444, 10.988], [10.562, 2.416, 14.028], [5.499, 5.454, 9.552], [3.956, 10.262, 9.31], [3.026, 1.117, 9.313], [6.389, 3.24, 11.668], [0.028, 6.51, 5.517], [9.564, 1.192, 14.368], [10.154, 7.907, 7.67], [0.487, 6.86, 10.866], [5.563, 3.87, 5.243], [4.366, 4.037, 7.542], [10.454, 1.662, 11.333], [4.326, 9.26, 6.296], [7.028, 4.199, 5.945], [9.319, 5.128, 9.114], [9.452, 7.182, 11.528], [3.38, 8.829, 8.661], [7.637, 2.713, 6.153], [4.333, 9.955, 10.847], [4.393, 0.771, 13.176], [1.472, 2.885, 6.214], [4.402, 5.852, 11.671], [7.116, 9.073, 15.006], [6.014, 8.11, 14.248], [0.607, 7.782, 6.347], [3.568, 4.411, 11.496], [0.201, 0.11, 6.468], [8.297, 7.545, 10.406], [6.837, 4.853, 11.661], [10.274, 2.874, 12.482], [7.212, 2.683, 12.892], [5.593, 8.956, 12.904], [1.792, 2.91, 7.805], [9.182, 0.542, 6.156], [5.907, 6.043, 10.991], [8.097, 2.191, 9.593], [9.522, 5.233, 7.566], [6.639, 2.502, 10.265], [0.885, 2.329, 10.19], [10.381, 8.952, 8.902], [7.81, 1.194, 6.653], [5.103, 0.162, 6.689], [3.623, 8.076, 7.236], [0.162, 5.565, 9.895], [9.008, 1.367, 10.631], [5.194, 0.178, 8.297], [0.514, 9.245, 5.632], [6.644, 5.122, 7.24], [0.252, 3.848, 5.74], [9.777, 5.136, 5.979], [4.243, 9.78, 12.479], [0.539, 0.354, 11.998], [8.309, 4.967, 5.257], [0.664, 7.689, 14.286], [5.472, 8.841, 20.766], [5.473, 6.122, 20.582], [1.975, 7.376, 22.164], [1.974, 6.122, 20.582], [5.441, 5.085, 16.915], [9.254, 6.419, 18.503], [5.47, 2.121, 22.155], [7.179, 10.455, 18.868], [3.72, 0.828, 22.52], [3.714, 10.044, 18.894], [7.221, 9.958, 21.052], [0.222, 4.713, 21.07], [1.969, 3.596, 20.773], [7.18, 9.237, 17.045], [7.219, 3.268, 22.59], [8.969, 2.121, 22.158], [8.972, 3.599, 20.777], [5.845, 2.665, 17.776], [3.924, 3.646, 17.157], [3.404, 1.955, 18.084], [7.221, 8.522, 22.586], [1.965, 0.872, 20.569], [8.976, 6.127, 20.588], [8.969, 0.874, 20.569], [1.974, 8.843, 20.766], [0.465, 7.327, 18.381], [0.22, 3.267, 22.591], [5.47, 0.87, 20.568], [3.596, 7.412, 18.699], [3.722, 4.711, 21.062], [1.926, 0.499, 18.231], [0.247, 4.788, 18.874], [5.325, 6.282, 18.547], [3.723, 8.524, 22.585], [2.025, 6.184, 18.262], [7.245, 4.024, 17.241], [10.548, 3.731, 17.096], [9.005, 5.227, 16.826], [7.409, 3.467, 15.359], [5.473, 7.374, 22.165], [1.61, 1.886, 14.232], [3.773, 4.85, 18.908], [5.402, 10.399, 16.758], [7.219, 0.826, 22.525], [3.725, 6.079, 22.537], [5.728, 7.911, 17.532], [4.222, 3.009, 15.272], [8.438, 0.314, 16.647], [3.723, 9.959, 21.048], [7.219, 5.289, 18.919], [2.001, 4.383, 16.95], [7.223, 6.079, 22.542], [8.352, 7.994, 17.919], [8.973, 8.845, 20.774], [0.177, 10.217, 18.945], [9.145, 0.931, 18.379], [5.472, 3.595, 20.771], [0.23, 6.08, 22.545], [1.969, 2.121, 22.157], [0.498, 1.823, 17.534], [5.233, 0.894, 18.447], [3.789, 8.569, 16.935], [8.739, 2.856, 17.998], [0.224, 9.961, 21.05], [0.217, 0.826, 22.526], [8.975, 7.378, 22.17], [3.424, 2.436, 13.66], [7.222, 4.713, 21.067], [2.608, 7.0, 16.47], [3.72, 3.268, 22.586], [0.227, 8.524, 22.584], [4.623, 8.008, 15.099], [2.288, 9.944, 16.61], [0.822, 9.818, 14.083], [6.712, 6.674, 13.964], [4.762, 3.266, 11.934], [8.239, 4.993, 13.919], [2.7, 4.172, 12.837], [7.25, 1.163, 14.673], [2.561, 6.745, 13.945], [10.309, 3.697, 14.999]]}, "run_times": ["melt and quench of 2 cells with the learned potential PET-MAD, 64 runs (154 atoms): 1,943 to 4,357 s each on 4 vCPUs (AMD EPYC, Intel Xeon).", "r²SCAN relaxation, 128 runs (154 atoms): 103 to 865 s each on 16 vCPUs (AMD EPYC, Intel Xeon).", "HSE06 single point, 4 runs (154 atoms): 361 to 417 s each on 16 vCPUs (AMD EPYC)."]}